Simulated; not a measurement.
{"formula": "Pr7C3I10", "space_group": "P-1", "property": "relaxed structure and formation energy", "method": {"name": "r²SCAN+rVV10", "program": "our DFT code"}, "notes": ["A learned potential took the relaxation's first steps, and DFT finished it. No distortion of lower symmetry was looked for, except any that an order of spins or orbitals brings, so the crystal may be unstable against one.", "The values with spin–orbit coupling rest on a further run, with no atom moved. All the others leave it out. In our tests on six compounds, our DFT code and VASP differed by 0.01 eV per atom on average in the coupling's effect on the formation energy. The coupling's change in the states at the Fermi level is from a coarse mesh of k-points, which in our tests left it up to 0.06 per eV per atom off.", "The hull is built from a list of measured and predicted phases of these elements, in the same method. Most of those were relaxed by a learned potential and then loosely by DFT, which in a few left the potential's cell as it was.", "The states at the Fermi level are averaged over about 0.1 eV.", "A label such as Pr1 counts that element's sites, in the structure's order.", "The formation energy is relative to double hcp Pr, graphite and solid I₂.", "Our list of phases has no other structure of this formula, so none was compared.", "Pr is calculated as trivalent, with its 4f electrons held in the core, so their moment and levels are left out. Its PAW file is pslibrary's, regenerated with an added f projector that was set by agreement with VASP.", "Holding 4f in the core leaves false steps in formation energy from one lanthanide to the next. The energy above the hull mostly cancels these steps. A frozen 4f shell overstates the lanthanides' contraction.", "Its values with spin–orbit coupling are our DFT code's without it, plus the changes that VASP finds in r²SCAN, since our DFT code can't add it with our PAW files that hold 4f electrons in the core."], "structure": {"cell": {"a": 9.664, "b": 11.674, "c": 13.862, "alpha": 79.68, "beta": 71.48, "gamma": 66.08}, "sites": [["Pr", "2i", 0.0376, 0.2931, 0.3099], ["Pr", "2i", 0.1192, 0.5747, 0.3625], ["Pr", "2i", 0.2435, 0.4522, 0.0794], ["Pr", "2i", 0.3309, 0.7454, 0.1022], ["Pr", "2i", 0.3661, 0.2218, 0.416], ["Pr", "2i", 0.4504, 0.6155, 0.823], ["Pr", "2i", 0.4527, 0.0774, 0.1647], ["C", "2i", 0.2545, 0.3888, 0.2765], ["C", "2i", 0.3312, 0.2749, 0.2304], ["C", "2i", 0.4618, 0.5571, 0.0228], ["I", "2i", -0.0028, 0.7238, 0.1705], ["I", "2i", 0.0653, 0.1495, 0.5227], ["I", "2i", 0.1051, 0.5782, 0.8776], ["I", "2i", 0.1409, 0.0232, 0.2244], ["I", "2i", 0.22, 0.4521, 0.5708], ["I", "2i", 0.2146, 0.8955, 0.9086], ["I", "2i", 0.3121, 0.7488, 0.6229], ["I", "2i", 0.3513, 0.1966, 0.9564], ["I", "2i", 0.4302, 0.6341, 0.3072], ["I", "2i", 0.4557, 0.0684, 0.6379]], "relaxed_in": "r²SCAN+rVV10", "before_relaxation": {"source": "a calculated one from the Materials Project", "space_group": "P-1", "cell": {"a": 9.757, "b": 11.807, "c": 14.024, "alpha": 79.66, "beta": 71.6, "gamma": 66.07}, "sites": [["Pr", "2i", 0.0406, 0.2939, 0.3074], ["Pr", "2i", 0.1231, 0.5721, 0.3592], ["Pr", "2i", 0.2457, 0.4511, 0.0791], ["Pr", "2i", 0.3326, 0.7428, 0.1002], ["Pr", "2i", 0.3672, 0.2234, 0.4133], ["Pr", "2i", 0.4513, 0.6156, 0.8242], ["Pr", "2i", 0.4523, 0.0794, 0.1661], ["C", "2i", 0.2558, 0.3884, 0.275], ["C", "2i", 0.3321, 0.2751, 0.2296], ["C", "2i", 0.4619, 0.5565, 0.0226], ["I", "2i", 0.0014, 0.721, 0.1699], ["I", "2i", 0.0649, 0.157, 0.5203], ["I", "2i", 0.1051, 0.5775, 0.8778], ["I", "2i", 0.1437, 0.0245, 0.2245], ["I", "2i", 0.2145, 0.453, 0.5688], ["I", "2i", 0.2172, 0.8943, 0.9086], ["I", "2i", 0.3139, 0.7453, 0.6256], ["I", "2i", 0.3563, 0.1947, 0.9576], ["I", "2i", 0.4298, 0.6321, 0.3045], ["I", "2i", 0.4578, 0.0654, 0.6372]]}}, "values": {"formation_energy_eV_per_atom": -1.379, "energy_above_hull_meV_per_atom": 0, "band_gap_eV": 0.0, "states_at_fermi_level_per_eV_per_atom": 0.21, "unenhanced_sommerfeld_coefficient_mJ_per_K2_per_mol_of_atoms": 0.5, "density_g_per_cm3": 5.62, "volume_Å3_per_atom": 33.83, "magnetic_order_without_4f_moments": "none", "formation_energy_with_spin_orbit_eV_per_atom": -1.362, "band_gap_with_spin_orbit_eV": 0.0, "states_at_fermi_level_with_spin_orbit_per_eV_per_atom": 0.21, "dimensions_of_bonding": 3, "is_polar": false, "nearest_neighbours_Å": {"C–C": 1.39, "Pr–C": 2.32, "Pr–I": 3.13}, "neighbours": {"Pr1 and Pr5": "2 C at 2.63 to 2.64 Å (31° apart), 5 I at 3.13 to 3.45 Å and 4 Pr at 3.65 to 3.91 Å", "Pr2, Pr4 and Pr7": "1 C at 2.32 to 2.34 Å and 5 I at 3.13 to 3.45 Å [PrCI₅ octahedron, uneven bonds, angles 81 to 98°]", "Pr3 and Pr6": "4 C at 2.69 to 2.76 Å, 4 I at 3.27 to 3.38 Å and 2 Pr (1 at 3.39 and 1 at 3.80 Å)", "C1, C2 and C3": "1 C at 1.39 Å and 5 Pr (1 at 2.32 to 2.34 and 4 at 2.63 to 2.76 Å)", "I1, I6 and I9": "3 Pr at 3.16 to 3.30 Å", "I2 and I10": "3 Pr at 3.13 to 3.45 Å", "I3 and I8": "4 Pr at 3.18 to 3.41 Å", "I4 and I7": "3 Pr at 3.13 to 3.45 Å", "I5": "4 Pr (2 at 3.24 and 2 at 3.30 Å)"}, "lowest_mixture_of_other_formulas": [{"formula": "Pr10C4I15", "space_group": "P-1", "share_of_atoms": 0.725, "formation_energy_eV_per_atom": -1.407, "structure_is_by_analogy": true}, {"formula": "Pr4C2I5", "space_group": "C2/m", "share_of_atoms": 0.275, "formation_energy_eV_per_atom": -1.304, "structure_is_by_analogy": true}], "energy_above_that_mixture_meV_per_atom": -1}, "notes_on_the_results": {"notes": ["Its formula gives only the ratio of its atoms. Judged by their distances, some form C2 groups.", "Through its 1 to 4 C and 4 to 5 I, each Pr shares faces with 0 to 3 Pr, edges with 5 to 8 Pr, and corners with 0 to 4 Pr.", "The relaxed crystal is itself among the listed phases, one from the Materials Project, and the Materials Project or the COD lists a sample in its space group.", "No lower state came from starting with parallel spins."], "on_the_method": {"known_error": "On compounds with a large volume per atom in our tests, it missed measured formation enthalpies by 0.06 eV per atom and volumes by 1.7% on average. Its competing phases and elements may have used any of our builds. Put on one zero, their energies agreed within 0.13 meV per atom in nine of ten, but about one magnetic run in fifty ended in another state."}}, "run_times": {"relaxation_and_ground_state": ["The learned potential PET-OMat, first guess at the structure, which DFT may not use (40 atoms): 13 s on 4 vCPUs (AMD EPYC).", "Our DFT code, r²SCAN+rVV10 single point, 5 runs (40 atoms): from 22 s (18 k-points, light settings) to 82 s (75 k-points) on 16 vCPUs (AMD EPYC), summing to 3.8 min.", "Our DFT code, r²SCAN+rVV10 relaxation (40 atoms, 40 k-points, 6 steps): 89 s on 16 vCPUs (AMD EPYC).", "Our DFT code, r²SCAN+rVV10 single point with band energies (40 atoms, 48 k-points, bands at 114 k-points): 2.2 min on 16 vCPUs (AMD EPYC)."]}}